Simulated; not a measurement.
{"formula": "BaPtAuAl5", "space_group": "Imm2", "property": "surface energy and work function", "of": {"face": "(0 1 1)", "terminations": ["Ba, with Al at 0.90 Å beneath it as cut", "Al, with Pt at 0.66 Å beneath it as cut"]}, "method": {"name": "r²SCAN on a slab", "program": "dft", "known_error": "In our r²SCAN tests, work functions were 0.2 eV too low on average and up to 0.7 (37 faces of 16 crystals), and five elements' mean surface energies within 21% of measurement; compounds' are untested."}, "notes": ["The surface stress is rough: in our test on one face of a metal, it went from 0.8 to 1.9 N/m with the mesh and the thickness.", "The slab's two sides differ, so its energy and stress are their means, and any pair of numbers is in the order of the terminations.", "The slab is bare and stoichiometric. A learned potential (PET-OMat) chose its cut and starting positions, from which r²SCAN relaxed it, with its middle held. A reconstruction may have been missed, and no other thickness was tried.", "The values leave out spin–orbit coupling."], "structure": {"cell": {"a": 4.229, "b": 7.369, "c": 10.335}, "sites": [["Ba", "2a", 0, 0, 0], ["Pt", "2b", 0, 0.5, 0.2303], ["Au", "2b", 0, 0.5, 0.7628], ["Al", "2b", 0, 0.5, 0], ["Al", "4d", 0, 0.1826, 0.6576], ["Al", "4d", 0, 0.1933, 0.3441]], "relaxed_in": "r²SCAN", "starting_structure": "a calculated one from the Open Quantum Materials Database", "slab": {"atoms": 24, "thickness_A": 18.0, "surface_cell": {"a": 4.23, "b": 6.69, "gamma": 71.6}}}, "values": {"mean_surface_energy_J_per_m2": 1.22, "work_function_eV": [1.86, 4.39], "mean_tensile_surface_stress_averaged_over_directions_N_per_m": 0.6, "outer_atoms_move_out_from_slab_middle_A": [{"Ba": -0.09}, {"Al": -0.25}]}, "ground_state": {"method": "r²SCAN", "program": "dft", "energy_above_hull_meV_per_atom": 0, "magnetic_order": "none"}, "notes_on_the_results": {"notes": ["The cut breaks 26.1 Ba–Al (3.49 to 3.79 Å), 7.5 Al–Al (3.00 Å), 7.5 Ba–Pt (3.50 Å), 3.7 Au–Al (2.58 Å) and 3.7 Pt–Al (2.55 Å) bonds per nm², for the two new faces together.", "Another cut of this face gives 1.17 J/m², as the mean of its two sides."]}, "run_times": {"this_property": ["The learned potential PET-OMat, first guess at the structure, which DFT may not use (8 atoms): 10 s on 4 vCPUs (Intel Xeon).", "The learned potential PET-OMat, screening and relaxations of candidate slabs, 3 runs (at most 112 atoms): from 44 s (1 face) to 3.5 min (13 faces) on 16 vCPUs, summing to 5.0 min.", "r²SCAN relaxation in a fixed cell, 5 runs (cell with vacuum): from 41 s (40 atoms, 20 k-points, 6 steps) to 1.8 min (48 atoms, 25 k-points, 9 steps) on 16 vCPUs, summing to 5.7 min.", "r²SCAN single point, 9 runs: from 21 s (8 atoms, 1,488 k-points) to 1.9 min (48 atoms, 56 k-points, cell with vacuum) on 16 vCPUs, summing to 7.8 min.", "Together these used 4.9 vCPU-hours.", "These runs were for 5 cuts of its faces together."]}}